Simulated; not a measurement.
{"formula": "LiFeW2O8", "space_group": "C2/c", "property": "orbital make-up of the electronic states", "method": {"name": "r²SCAN+U (U = 2.5 eV on Fe and 3 eV on W), with Löwdin's projections of the states", "program": "our DFT code", "known_error": "In our tests on eleven compounds of Cr to Ni, VASP's U, which acts on other orbitals than our DFT code's, gave the d states 1 to 9 points more of the valence edge, in one made the lowest empty state another band's, and moved the d states' centre up by up to 0.4 eV and the anion's p down by up to 0.6 in the five where those were compared, while another choice of orbitals often changes a share by 10 to 60% of itself."}, "notes": ["Our DFT code projects the states on free atoms' orbitals, made orthogonal by Löwdin's method, and our own script averages over energy, so counts and shares are approximate.", "A shell's centre is the mean energy of the middle 80% of its filled states, over all its element's atoms, and its marks are the means around their 10% and 90% points. Its count includes its share of the bonds, so a formally empty shell has one too.", "What a shell has below the lowest energy that is counted, as in the 2s bands of N, O and F, is left out, so its count can be short.", "Energies are from the valence-band top, and states are counted down to −12 eV. A shell may have gaps between its marks, so its centre is a mean and needn't be a level. Weight in a distant band can pull a mark far out, and the centre too.", "The U lowers the filled states of the shell that it acts on and raises the empty ones, so these figures depend on its size.", "The shares of the highest filled and the lowest empty state are means over any states that are degenerate with them. Those within 0.3 eV can differ, since a flatter band nearby can outweigh that state.", "The rest of the states lies in shells that aren't named, such as most elements' outer s, or in no orbital, as between the atoms. Most metals' empty p shells aren't projected on, so their neighbours' counts and shares take in part of that weight.", "These states are calculated without spin–orbit coupling, which would split W 5d.", "The remaining notes are on the crystal's structure and ground state.", "In our tests on oxides, the gap in r²SCAN with a U missed measured ones by 0.5 eV on average, and was about as often too wide as too narrow.", "r²SCAN+U can choose the wrong magnetic order, or give one to a crystal that really has none."], "structure": {"cell": {"a": 9.303, "b": 11.442, "c": 4.901, "beta": 90.59}, "sites": [["Li", "4e", 0, 0.1585, 0.25], ["Fe", "4e", 0, 0.6666, 0.25], ["W", "8f", 0.2469, 0.0915, 0.745], ["O", "8f", 0.1203, 0.3184, 0.088], ["O", "8f", 0.122, 0.1937, 0.6051], ["O", "8f", 0.137, 0.4408, 0.574], ["O", "8f", 0.1456, 0.0485, 0.0558]], "relaxed_in": "r²SCAN+U (U = 2.5 eV on Fe and 3 eV on W)", "starting_structure": "a measured one from the Crystallography Open Database"}, "values": {"filled_shells": {"Fe 3d": {"electrons_per_atom": 5.6, "centre_eV": -5.64, "lower_mark_eV": -6.8, "upper_mark_eV": -1.7}, "W 5d": {"electrons_per_atom": 3.0, "centre_eV": -4.07, "lower_mark_eV": -5.7, "upper_mark_eV": -1.9}, "O 2p": {"electrons_per_atom": 4.9, "centre_eV": -2.49, "lower_mark_eV": -5.2, "upper_mark_eV": -0.5}}, "shares_within_0.3_eV_of_the_valence_band_top_percent": {"O 2p": 89, "Fe 3d": 7, "W 5d": 1, "the rest": 2}, "shares_within_0.3_eV_of_the_conduction_band_bottom_percent": {"Fe 3d": 84, "W 5d": 7, "O 2p": 7, "the rest": 1}, "shares_of_the_highest_filled_state_percent": {"O 2p": 88, "Fe 3d": 8, "W 5d": 1, "the rest": 2}, "shares_of_the_lowest_empty_state_percent": {"Fe 3d": 82, "W 5d": 11, "O 2p": 5, "the rest": 1}}, "ground_state": {"method": "r²SCAN+U", "program": "our DFT code", "energy_above_hull_meV_per_atom": 0, "magnetic_order": "antiferromagnetic"}, "run_times": {"this_property": ["Our DFT code, r²SCAN+U single point with density of states (48 atoms, 36 k-points, 392-point k-mesh for the density of states, spin-polarised): 4.5 min on 16 vCPUs (AMD EPYC)."]}}